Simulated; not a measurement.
{"formula": "MgB2O4", "space_group": "C2/c", "property": "electric field gradients and quadrupole couplings", "method": {"name": "r²SCAN", "program": "dft", "known_error": "In our tests on 74 crystals, 83 quadrupole couplings of various elements lay typically 10% from the measured ones, and within 25% four times in five, though small ones can be far off."}, "notes": ["The gradients are for atoms at rest. Vzz is the tensor's principal value of largest size. A coupling is the size of eQVzz/h, for the isotope's tabulated quadrupole moment Q (Stone, IAEA, INDC(NDS)-0833, 2021). A site's number counts its element's sites in the structure's order.", "The remaining notes are on the crystal's structure and ground state.", "The gap in r²SCAN is typically 20 to 30% too narrow, by our tests."], "caution": "Some of these results are doubtful; see the notes after them.", "values": {"sites": {"Mg": {"Vzz_1e21_V_per_m2": -1.35, "asymmetry": 0.06, "isotope": "25Mg", "quadrupole_coupling_size_MHz": 6.48, "highest_NQR_line_MHz": 1.94}, "B": {"Vzz_1e21_V_per_m2": -0.55, "asymmetry": 0.54, "Vzz_axis": "at 32° to its shortest bond (to O)", "isotope": "11B", "quadrupole_coupling_size_MHz": 0.543, "highest_NQR_line_MHz": 0.284}, "O1": {"Vzz_1e21_V_per_m2": 9.74, "asymmetry": 0.99, "isotope": "17O", "quadrupole_coupling_size_MHz": 6.03, "highest_NQR_line_MHz": 1.6}, "O2": {"Vzz_1e21_V_per_m2": -8.48, "asymmetry": 0.07, "isotope": "17O", "quadrupole_coupling_size_MHz": 5.25, "highest_NQR_line_MHz": 1.57}}}, "structure": {"cell": {"a": 9.274, "b": 5.597, "c": 4.439, "beta": 108.08}, "sites": [["Mg", "4e", 0, 0.1691, 0.25], ["B", "8f", 0.188, 0.392, 0.879], ["O", "8f", 0.1394, 0.4131, 0.538], ["O", "8f", 0.143, 0.151, 0.9774]], "relaxed_in": "r²SCAN", "starting_structure": "a calculated one from the Open Quantum Materials Database"}, "ground_state": {"method": "r²SCAN", "program": "dft", "energy_above_hull_meV_per_atom": 34, "magnetic_order": "none"}, "notes_on_the_results": {"notes": ["By Löwdin's projections, B's p orbital along the axis of Vzz holds 0.62 electrons, and the two across it 0.57 each on average. These counts move charge from anions to cations, so they compare only between sites with like neighbours, and to about 0.03 electron. In our tests an imbalance of under 0.2 electron followed the gradient poorly.", "Where the asymmetry is near 1, Vzz's sign and axis say little."]}, "run_times": {"this_property": ["r²SCAN single point with electric field gradients (14 atoms, 432 k-points): 5 s on 16 vCPUs (AMD EPYC).", "r²SCAN single point (14 atoms, 432 k-points): 9 s on 16 vCPUs (Intel Xeon).", "Together these used 3.7 vCPU-minutes."]}}